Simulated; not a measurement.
{"material": "GaN with Be on 16.7% of the cation sites and Hf on 16.7% of the cation sites, stress-free", "series": ["GaN with 8 X on cation sites and 8 Hf on cation sites, in a cell of 48 formula units, stress-free: the element X changes", "GaN with 8 Be on cation sites and 8 X on cation sites, in a cell of 48 formula units, stress-free: the element X changes", "GaN with n Be on cation sites and n Hf on cation sites, in a cell of 48 formula units, stress-free: the number n changes"], "method": "Plane-wave PAW DFT in our DFT code, with static nuclei, in a neutral periodic cell of 48 formula units, Ga32Be8Hf8N48. Structures were searched with the learned potential PET-MAD, which also proposed the steps, and relaxed on r²SCAN+rVV10's forces at the k-point (¼, ¼, ¼). Values in r²SCAN, PBEsol and LDA are each relaxed again in that functional, on its own lattice, and HSE06's are single points on the r²SCAN+rVV10 structures. Energies, gaps and charges are taken on four k-points that include Γ, after a search for lower electronic states, which also tries spin in the main method, and in the others if the gap is narrow. A gap is between the last filled and the first empty level there, a defect's included. The smooth cutoff is centred at 570 eV, or 510 eV in HSE06. The cell's size and c/a are free, and it keeps its hexagonal shape. The cations are in one fixed quasi-random arrangement. Coordinations are Hoppe's effective ones, with their weighted bond lengths. The dopants' and vacancies' sites aren't searched again in the reversed state, so it can differ in energy. Uniform reversal is a climbing elastic band on which the columns of atoms along c are held in step. The atoms are otherwise free. A barrier is its top over the starting state. That top wasn't tested for a second unstable direction, so a lower way may lie beside it. The polarisation is half the charge that a reversal moves along c, by Berry phases. Those phases, and the images' and the reversed state's energies, are at (¼, ¼, ¼). The steepest slope is the field along c at which the band's own path would run downhill throughout. Nothing is relaxed in a field, so it only estimates the intrinsic coercive field. Real films switch by nuclei and moving walls, at lower fields. The free path holds no atoms, and its barrier depends on the cell's size. It was searched with PET-MAD, on which its way between the saddles rests. The other methods have only the saddle that is highest in the main one.", "known_errors": ["The checks against measurements give mean differences, for r²SCAN+rVV10 unless another method is named. Our marks were set beforehand. A value's is in brackets, and changes between compositions or stresses have to be within 50% of their size, with 80% going the right way.", "The polarisation, against the remanent one of AlScN, AlBN, AlYN, AlGdN, GaScN and ZnMgO films: 7% off on 15 values (mark 10%); the changes are 37% off; 6 of 6 go the right way. This met our marks.", "The steepest slope of a uniform reversal's energy against its polarisation, in stress-free cells, against alloy films' coercive fields: 4.0 times as large on 9 values (mark 50%). This missed our marks. In clamped AlScN it's 6 times. Films switch by nuclei and moving walls.", "That slope's relative changes, against those of coercive fields: the changes are 39% off; 12 of 14 go the right way. This met our marks.", "Barriers have no measured values. Other dopants weren't checked, nor the effects of vacancies.", "VASP's r²SCAN+rVV10 differs by 1% on 6 barriers (of 228 meV per formula unit on average).", "In undoped crystals, on 24 barriers (of 409 meV per formula unit on average), the differences from the RPA are 3% for r²SCAN+rVV10, 4% for r²SCAN, 8% for PBEsol, 4% for LDA and 2% for HSE06.", "The free path is searched twice, the second time harder, and the lower sound one is kept. ", "Our DFT code warns that the Berry phases' mesh is coarse, but 2×2×4 k-points changed 7 polarisations by 0.2% at most.", "Another quasi-random arrangement of the dopants changed 12 uniform barriers by 4% on average, and 19 meV per formula unit at most."], "starting_state": {"r²SCAN+rVV10": {"a_A": 3.2, "c_A": 5.075, "c_over_a": 1.586, "mean_u": 0.3834, "least_and_most_buckling_of_a_column_A": [0.41, 0.77], "volume_per_cation_site_A3": 22.5, "by_element": {"Ga": {"coordination": 4.0, "bond_A": 1.948, "bader_charge_e": 1.64}, "Be": {"coordination": 3.8, "bond_A": 1.814, "bader_charge_e": 1.73}, "Hf": {"coordination": 4.0, "bond_A": 2.043, "bader_charge_e": 2.33}, "N": {"coordination": 3.9, "bond_A": 1.936, "bader_charge_e": -1.77}}}, "gap_eV": {"r²SCAN+rVV10": 2.5, "HSE06": 3.28}}, "uniform_reversal": {"by the layered hexagonal structure": {"motion": "Each buckled layer flattens, and buckles the other way.", "barrier_meV_per_formula_unit": {"r²SCAN+rVV10": 295.5, "r²SCAN": 298.4, "PBEsol": 278.8, "LDA": 289.7, "HSE06": 292.3}, "polarisation_uC_per_cm2": {"r²SCAN+rVV10": 125.0, "r²SCAN": 124.8, "PBEsol": 124.8, "LDA": 127.0}, "steepest_slope_as_a_field_there_and_back_MV_per_cm": {"r²SCAN+rVV10": [25.5, 24.9], "r²SCAN": [25.7, 25.2], "PBEsol": [24.0, 23.5], "LDA": [25.4, 24.8]}, "reversed_state's_energy_meV_per_formula_unit": {"r²SCAN+rVV10": -0.9, "r²SCAN": -1.0, "PBEsol": -0.6, "LDA": -0.6}, "r²SCAN+rVV10": {"anions'_mean_travel_against_the_cations_A": 1.187, "effective_charge_of_an_anion_over_that_travel_e": -2.96, "images": {"charge_switched_uC_per_cm2": [0.0, 7.4, 20.0, 39.1, 63.3, 92.5, 124.4, 157.7, 187.5, 212.1, 231.0, 243.0, 250.1], "energy_meV_per_formula_unit": [0.0, 12.0, 50.7, 117.2, 198.6, 268.5, 295.4, 266.9, 196.1, 115.3, 50.3, 11.9, -0.9], "largest_force_left_eV_per_A": 0.07}}, "top": {"r²SCAN+rVV10": {"a_A": 3.297, "c_A": 4.737, "c_over_a": 1.437, "mean_u": 0.5001, "least_and_most_buckling_of_a_column_A": [-0.02, 0.01], "volume_per_cation_site_A3": 22.3, "by_element": {"Ga": {"coordination": 3.6, "bond_A": 1.941, "bader_charge_e": 1.68}, "Be": {"coordination": 3.0, "bond_A": 1.758, "bader_charge_e": 1.74}, "Hf": {"coordination": 4.3, "bond_A": 2.071, "bader_charge_e": 2.36}, "N": {"coordination": 3.3, "bond_A": 1.917, "bader_charge_e": -1.8}}}, "gap_eV": {"r²SCAN+rVV10": 1.6, "HSE06": 2.37}}}}, "lowest_free_path_found": {"search": "PET-MAD relaxed 10 paths, towards 1 reversed state. The one that was kept, by its r²SCAN+rVV10 top, began as the route by the layered hexagonal structure, taken by single columns. It has 16 high summits in PET-MAD, of which r²SCAN+rVV10 refined 1.", "barrier_meV_per_formula_unit": {"r²SCAN+rVV10": 73.7, "r²SCAN": 68.4, "PBEsol": 70.4, "LDA": 74.7, "HSE06": 63.3}, "r²SCAN+rVV10": {"barrier_eV_per_cell": 3.54, "barrier_over_the_lowest_uniform_one": 0.25, "columns_at_the_top": {"under a fifth of the way": 15, "on their way": 1, "over four fifths of the way": 8}}, "top": {"r²SCAN+rVV10": {"a_A": 3.203, "c_A": 5.167, "c_over_a": 1.613, "mean_u": 0.4649, "least_and_most_buckling_of_a_column_A": [-0.83, 0.72], "volume_per_cation_site_A3": 22.95, "by_element": {"Ga": {"coordination": 3.9, "bond_A": 1.94, "bader_charge_e": 1.65}, "Be": {"coordination": 3.7, "bond_A": 1.801, "bader_charge_e": 1.73}, "Hf": {"coordination": 4.1, "bond_A": 2.059, "bader_charge_e": 2.36}, "N": {"coordination": 3.8, "bond_A": 1.93, "bader_charge_e": -1.78}}}, "gap_eV": {"r²SCAN+rVV10": 2.34, "HSE06": 3.12}}}, "changes": {"from": "GaN, stress-free", "the barrier to uniform reversal by the layered hexagonal structure, in meV per formula unit": {"r²SCAN+rVV10": -194.7, "r²SCAN": -197.0, "PBEsol": -189.3, "LDA": -197.3, "HSE06": -197.4, "methods_agree_on_the_sign": "yes"}, "the barrier on the lowest free path found, in meV per formula unit": {"r²SCAN+rVV10": -52.5, "r²SCAN": -51.6, "PBEsol": -48.1, "LDA": -51.9, "HSE06": -53.1, "methods_agree_on_the_sign": "yes"}, "the polarisation that reverses by the layered hexagonal structure, in μC/cm²": {"r²SCAN+rVV10": -9.2, "r²SCAN": -8.7, "PBEsol": -8.9, "LDA": -9.6, "methods_agree_on_the_sign": "yes"}}, "r²SCAN+rVV10_structure_at_the_top_by_the_layered_hexagonal_structure": {"cell_A": [[9.891, 0.0, 0.0], [0.0, 11.422, 0.0], [0.0, 0.0, 9.473]], "fractional_positions": {"Ga": "0.9939 0.9997 0.9650; 0.1738 0.2424 0.9630; 0.0071 0.1682 0.2151; 0.9961 0.0015 0.4755; 0.1698 0.2397 0.4804; 0.0046 0.1677 0.7264; 0.1748 0.4091 0.7237; 0.0025 0.6681 0.2196; 0.1692 0.9286 0.2185; 0.0007 0.4956 0.4748; 0.9926 0.6657 0.7201; 0.1744 0.9404 0.7226; 0.3268 0.1647 0.2283; 0.4914 0.4070 0.2185; 0.4963 0.2412 0.4774; 0.3416 0.4996 0.9564; 0.5071 0.7622 0.9517; 0.4924 0.9299 0.2062; 0.5011 0.7645 0.4900; 0.4943 0.9268 0.7328; 0.8267 0.2370 0.9608; 0.6637 0.1552 0.2262; 0.6612 0.9939 0.4757; 0.8314 0.2440 0.4831; 0.6575 0.1634 0.7147; 0.8256 0.4143 0.7200; 0.6622 0.5053 0.9566; 0.8325 0.9201 0.2023; 0.6623 0.4999 0.4875; 0.8303 0.7540 0.4768; 0.6615 0.6663 0.7237; 0.8263 0.9165 0.7382", "Be": "0.1724 0.4077 0.2204; 0.3355 0.0096 0.9422; 0.3386 0.0107 0.5004; 0.3338 0.1695 0.7157; 0.4997 0.4121 0.7257; 0.3478 0.6587 0.7220; 0.6662 0.9908 0.9644; 0.8273 0.7588 0.9622", "Hf": "0.0019 0.5007 0.9683; 0.1685 0.7594 0.9480; 0.1706 0.7602 0.4918; 0.4989 0.2384 0.9617; 0.3339 0.6622 0.2164; 0.3365 0.4929 0.4884; 0.8331 0.4094 0.2269; 0.6698 0.6728 0.2145", "N": "0.0008 0.0024 0.2073; 0.1640 0.2626 0.2207; 0.9981 0.1662 0.4749; 0.1570 0.4079 0.4968; 0.9945 0.0002 0.7331; 0.1793 0.2407 0.7221; 0.9996 0.1698 0.9663; 0.1800 0.4133 0.9455; 0.0193 0.4979 0.2069; 0.1621 0.7594 0.2191; 0.9976 0.6611 0.4756; 0.1740 0.9351 0.4880; 0.9936 0.4973 0.7338; 0.1814 0.7389 0.7200; 0.9810 0.6812 0.9648; 0.1771 0.9311 0.9530; 0.3290 0.0021 0.2180; 0.5020 0.2423 0.2110; 0.3344 0.1588 0.4605; 0.5091 0.4062 0.4589; 0.3374 0.0223 0.7237; 0.4894 0.2586 0.7319; 0.3280 0.1524 0.9836; 0.5025 0.4209 0.9845; 0.3183 0.4833 0.2307; 0.4998 0.7640 0.2166; 0.3431 0.6700 0.4522; 0.4828 0.9252 0.4812; 0.3518 0.5061 0.7119; 0.4889 0.7445 0.7258; 0.3429 0.6651 0.9868; 0.5027 0.9289 0.9579; 0.6648 0.9933 0.2410; 0.8306 0.2363 0.2222; 0.6649 0.1657 0.4774; 0.8321 0.4163 0.4628; 0.6657 0.9981 0.7002; 0.8307 0.2499 0.7211; 0.6725 0.1408 0.9647; 0.8241 0.4093 0.9831; 0.6563 0.4960 0.2217; 0.8461 0.7551 0.2380; 0.6603 0.6672 0.4638; 0.8361 0.9175 0.4701; 0.6553 0.4944 0.7222; 0.8280 0.7486 0.7047; 0.6784 0.6745 0.9761; 0.8202 0.9089 0.9699"}}, "run_times": ["one route's r²SCAN+rVV10 relaxations and elastic bands in our DFT code, with starts and steps from PET-MAD (96 atoms): 1,054 s on 8 vCPUs (AMD EPYC 9755).", "a search for paths with PET-MAD, and its r²SCAN+rVV10 saddles in our DFT code, 2 runs (96 atoms): 3,287 to 5,213 s each on 16 vCPUs (AMD EPYC 9755, Intel Xeon 6975P-C).", "r²SCAN+rVV10 single points in our DFT code, with a search for lower electronic states and Bader charges (96 atoms): 1,242 s on 8 vCPUs (AMD EPYC 9755).", "the phases, bands and saddle relaxed again in r²SCAN, in our DFT code, with steps from PET-MAD (96 atoms): 1,002 s on 8 vCPUs (AMD EPYC 9755).", "r²SCAN single points in our DFT code, with a search for lower electronic states (96 atoms): 355 s on 8 vCPUs (AMD EPYC 9755).", "the phases, bands and saddle relaxed again in PBEsol, in our DFT code, with steps from PET-MAD (96 atoms): 594 s on 8 vCPUs (AMD EPYC 9755).", "PBEsol single points in our DFT code, with a search for lower electronic states (96 atoms): 135 s on 8 vCPUs (AMD EPYC 9755).", "the phases, bands and saddle relaxed again in LDA, in our DFT code, with steps from PET-MAD (96 atoms): 542 s on 8 vCPUs (AMD EPYC 9755).", "LDA single points in our DFT code, with a search for lower electronic states (96 atoms): 92 s on 8 vCPUs (AMD EPYC 9755).", "HSE06 single points in our DFT code, with a search for lower electronic states (96 atoms): 47 s on one H100.", "r²SCAN+rVV10 single points in our DFT code, with a search for lower electronic states and Berry phases (96 atoms): 650 s on 8 vCPUs (AMD EPYC 9755).", "r²SCAN single points in our DFT code, with a search for lower electronic states and Berry phases (96 atoms): 1,167 s on 8 vCPUs (AMD EPYC 9755).", "PBEsol single points in our DFT code, with a search for lower electronic states and Berry phases (96 atoms): 201 s on 8 vCPUs (AMD EPYC 9755).", "LDA single points in our DFT code, with a search for lower electronic states and Berry phases (96 atoms): 178 s on 8 vCPUs (AMD EPYC 9755)."]}